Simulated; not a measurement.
{"formula": "WFe5", "space_group": "P4/mmm", "property": "magnetic ground state among collinear orders", "method": {"name": "r²SCAN", "program": "dft", "known_error": "On metals of V to Ni other than oxides and halides in our tests, it told rightly whether a magnet has a net moment or is an antiferromagnet in 82 of 96, made strong magnets' net moments 14% too large on average, and gave moments to 13 of 22 that have no magnetic order. Its competing phases and elements may have used any of our builds. Put on one zero, their energies agreed within 0.13 meV per atom in nine of ten, but about one magnetic run in fifty ended in another state."}, "notes": ["The moments are spins alone, and a site's is that within a sphere whose radius is about 0.4 of its atom's shortest bond.", "A label such as Fe1 counts that element's sites, in the structure's order.", "The values with spin–orbit coupling rest on a further run, with no atom moved and the spins started along c. All the others leave it out.", "Moments that are too large can reverse the polarisation's sign, as they do in iron.", "r²SCAN puts the magnetic metals Cr, Fe and Co too low in energy beside many of their compounds, so one that has been made can seem unstable, most of all where that element is among its competing phases.", "In our tests r²SCAN made most magnetic metals' net moments too large, a few by over half. A weak moment can be several times too large, and even a large one may not be real."], "caution": "Some of these results are doubtful; see the notes after them.", "values": {"magnetic_order": "ferromagnetic", "kind_of_order_is_decided_in_this_method": true, "net_moment_μB_per_formula_unit": 11.64, "magnetisation_T": 1.85, "site_moments_μB": {"W": -0.35, "Fe1": 2.78, "Fe2": 2.77, "Fe3": 2.25}, "spin_polarisation_at_fermi_level_percent": -4, "with_spin_orbit": {"sizes_of_spin_moments_μB": {"W": 0.32, "Fe": {"from": 2.26, "to": 2.8}}, "net_spin_moment_μB_per_formula_unit": 11.74}, "without_it_on_the_same_k_points": {"sizes_of_spin_moments_μB": {"W": 0.33, "Fe": {"from": 2.27, "to": 2.8}}, "net_spin_moment_μB_per_formula_unit": 11.73}, "list_of_orders": [{"order": "parallel spins", "energy_meV_per_magnetic_atom": 0}, {"order": "spins opposed in none of the Fe2–Fe3 pairs at 2.48 Å, none of the Fe1–Fe2 pairs at 2.49 Å and all of the Fe3–Fe3 pairs at 3.12 Å", "energy_meV_per_magnetic_atom": 6.6}, {"order": "spins opposed in none of the Fe2–Fe3 pairs at 2.48 Å, half of the Fe1–Fe2 pairs at 2.49 Å and all of the Fe3–Fe3 pairs at 3.12 Å", "energy_meV_per_magnetic_atom": 127}, {"order": "spins opposed in all of the Fe2–Fe3 pairs at 2.48 Å, none of the Fe1–Fe2 pairs at 2.49 Å and none of the Fe3–Fe3 pairs at 3.12 Å", "energy_meV_per_magnetic_atom": 306}]}, "structure": {"cell": {"a": 2.901, "c": 8.732}, "sites": [["W", "1a", 0, 0, 0], ["Fe", "1d", 0.5, 0.5, 0.5], ["Fe", "2g", 0, 0, 0.3377], ["Fe", "2h", 0.5, 0.5, 0.1792]], "relaxed_in": "r²SCAN", "starting_structure": "a calculated one from the Alexandria database"}, "ground_state": {"method": "r²SCAN", "program": "dft", "energy_above_hull_meV_per_atom": 72}, "notes_on_the_results": {"notes": ["By their coarse meshes of k-points, the list's energies can be several meV off.", "The polarisation is averaged over about 0.1 eV, and is negative since it favours the minority spin.", "The opposed moments on W are too small to count in the order's name, and over 0.5 μB they would make it ferrimagnetic.", "This is the lowest state found from 34 collinear starts. The list's distances and energies, per Fe, are from rougher runs with fewer k-points, on the structure relaxed from parallel spins. With the two compared states relaxed and with the full k-points, the best other state lies 5.5 meV per Fe higher. The list leaves out further states, from +163 up."]}}